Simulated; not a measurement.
{"formula": "Tl4Sn5Sb8Se24", "space_group": "C2/m", "property": "band gap", "method": {"name": "HSE06, without phonons or spin–orbit coupling", "program": "dft", "known_error": "In our tests on 27 semiconductors to which it gave under 1 eV, HSE06 missed the measured gap by 0.2 eV on average."}, "notes": ["Spin–orbit coupling, which is left out, may narrow or close this gap.", "In our tests on 202 insulators with thallium, it took 0.15 eV off the gap in the median, and up to 1.0.", "HSE06's band edges were sought on its k-mesh, at points where the ground state's bands lie at or near their edges, and where its own levels pointed to a narrower gap. So a place that symmetry doesn't fix is usually taken from those bands, and is only rough.", "Coordinates of k are in the reciprocal axes of the conventional cell."], "caution": "The crystal's structure or ground state is in some doubt; see the notes after the results.", "structure": {"cell": {"a": 43.002, "b": 3.962, "c": 13.413, "beta": 99.81}, "sites": [["Tl", "4i", 0.0039, 0, 0.351], ["Tl", "4i", 0.2922, 0, 0.9105], ["Sn", "2a", 0, 0, 0], ["Sn", "4i", 0.1404, 0, 0.3058], ["Sn", "4i", 0.2872, 0, 0.5594], ["Sb", "4i", 0.0872, 0, 0.5911], ["Sb", "4i", 0.1887, 0, 0.793], ["Sb", "4i", 0.3895, 0, 0.1348], ["Sb", "4i", 0.4308, 0, 0.8322], ["Se", "4i", 0.0629, 0, 0.0157], ["Se", "4i", 0.0695, 0, 0.7686], ["Se", "4i", 0.0797, 0, 0.3253], ["Se", "4i", 0.1584, 0, 0.9464], ["Se", "4i", 0.203, 0, 0.2974], ["Se", "4i", 0.2254, 0, 0.5829], ["Se", "4i", 0.2713, 0, 0.1296], ["Se", "4i", 0.3489, 0, 0.548], ["Se", "4i", 0.3642, 0, 0.2974], ["Se", "4i", 0.3652, 0, 0.8357], ["Se", "4i", 0.4561, 0, 0.4646], ["Se", "4i", 0.4981, 0, 0.8559]], "relaxed_in": "r²SCAN+rVV10", "starting_structure": "a measured one from the Crystallography Open Database"}, "values": {"band_gap_eV": 0.06, "gap_type": "indirect", "valence_top_at": "near k = (0, 0.17, 0)", "conduction_bottom_at": "zone-boundary point k = (0, 0, 0.5)", "least_direct_gap_eV": 0.34, "least_direct_gap_at": "zone-boundary point k = (1, 0, −0.5)", "band_gap_with_spin_orbit_eV": null}, "ground_state": {"method": "r²SCAN+rVV10", "program": "dft", "energy_above_hull_meV_per_atom": 2, "band_gap_eV": 0.0, "band_gap_with_spin_orbit_eV": 0.0, "magnetic_order": "none"}, "notes_on_the_results": {"notes": ["HSE06 with spin–orbit coupling gave no result. By the plan of the DFT code, the quick way to the hybrid's levels with spin–orbit coupling needs more memory than this cell's run had here, and no run with more gave a result. Another build or program may need far less.", "The remaining notes are on the crystal's structure and ground state.", "The ground state's bands, in r²SCAN+rVV10, touch or overlap only slightly, and that functional can close a real gap."]}, "run_times": {"this_property": ["HSE06 single point with band energies, 2 runs (41 atoms, 10 k-points): 2.9 min (bands at 3 k-points) and 3.1 min (bands at 5 k-points) on 32 vCPUs (Intel Xeon).", "The DFT code, check of an input that wasn't run, unfinished: 37 s on 32 vCPUs (Intel Xeon).", "Together these used 3.5 vCPU-hours."]}}